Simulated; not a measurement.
{"formula": "Cs2Th(BO3)2", "space_group": "R-3m", "property": "refractive index and optical absorption", "method": {"name": "r²SCAN by independent particles, moved to HSE06's gap, without excitons, local fields, phonons or spin–orbit coupling", "program": "dft", "known_error": "In our tests on 54 crystals with direct gaps over 1.2 eV, it missed the refractive index measured below the gap by 3% on average, while Abbe numbers were about a quarter too high, and absorption near the edge was often only half the measured."}, "notes": ["The remaining notes are on the crystal's structure and ground state.", "The gap in r²SCAN is typically 20 to 30% too narrow, by our tests."], "values": {"refractive_index_at_long_wavelengths": 1.72, "electronic_permittivity": 2.96, "refractive_index_at_589_nm": 1.74, "refractive_index_at_589_nm_by_polarisation": {"across c": 1.77, "along c": 1.68}, "birefringence_at_long_wavelengths": 0.077, "birefringence_at_589_nm": 0.083, "abbe_number": 54, "onset_of_direct_absorption_at_1_per_μm_eV": 6.59, "onset_above_band_gap_eV": 0.79, "onset_of_direct_absorption_at_10_per_μm_eV": 7.05, "direct_absorption_at_589_nm_per_μm": 0, "efficiency_of_an_ideal_solar_cell_0.5_μm_thick_by_direct_absorption_percent": 0.0}, "structure": {"cell": {"a": 5.666, "c": 20.616}, "sites": [["Cs", "6c", 0, 0, 0.2111], ["Th", "3a", 0, 0, 0], ["B", "6c", 0, 0, 0.3983], ["O", "18h", 0.141, 0.859, 0.6014]], "relaxed_in": "r²SCAN", "starting_structure": "a calculated one, made by putting other elements into a structure from the Materials Project or the Crystallography Open Database and relaxing it with the learned potential PET-OMat"}, "ground_state": {"method": "r²SCAN", "program": "dft", "energy_above_hull_meV_per_atom": 25, "magnetic_order": "none"}, "notes_on_the_results": {"notes": ["Every transition is moved up by 1.00 eV, which makes the least direct gap 5.80 eV, as in HSE06. That is also its band gap.", "The transition across r²SCAN's least direct gap, at Γ, is forbidden or nearly so: its Kane energy 2|p|²/m is under 0.01 eV. The first transition at that point whose mean Kane energy is 1 eV or more lies 1.13 eV higher.", "Direct absorption that is under 1 per μm, but can still matter in a thick piece, begins at the least direct gap of 5.80 eV.", "Some polarisation reaches 1 per μm at 6.56 eV, and at 7.10 eV all of them do, a spread of 0.54 eV. By axis, it is first reached at 6.56 eV across c and 7.10 eV along c.", "Up to 13 eV, the mean ε₂, smoothed by 0.1 eV, has peaks of 3.6 at 8.9 eV, 3.6 at 9.9 eV and 2.4 at 11.5 eV.", "The onsets share the error of HSE06's gap. In our tests on crystals other than halides to which it gave 4 to 6 eV, HSE06 missed 14 measured band gaps by 0.4 eV on average, nearly always too narrow, and 28 edges of absorption by as much, either way."]}, "run_times": {"this_property": ["HSE06 single point with band energies (11 atoms, 36 k-points, bands at 2 k-points): 14 s on 16 vCPUs (Intel Xeon).", "r²SCAN single point with independent-particle optics (11 atoms, 108 k-points, 87 bands, k·p interpolation between the k-points): 27 s on 4 vCPUs (Intel Xeon).", "r²SCAN single point with independent-particle optics (11 atoms, 108 k-points, 1 k-point for the optics, 36 empty bands): 10 s on 4 vCPUs (Intel Xeon).", "Together these used 6.2 vCPU-minutes."]}}